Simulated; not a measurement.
{"formula": "LuCuS2", "space_group": "Pnma", "property": "lattice thermal conductivity", "of": {"temperature_K": 300}, "method": {"name": "the phonons' Boltzmann equation with three-phonon, four-phonon and isotope scattering, and wave-like tunnelling between branches, on forces from r²SCAN", "program": "The DFT code, phono3py 4.13 and FourPhonon 1.3, with our own scripts for the force constants", "known_error": "In our test of r²SCAN near 300 K on 7 crystals with such strongly damped phonons, it was typically a factor of 1.4 from the measured value, and mostly too low."}, "notes": ["The conductivity is a mean over directions, for the perfect lattice as it is at 0 K, whether or not that survives to this temperature.", "The force constants were fitted to the forces in 86 randomly displaced supercells, with Born charges found by perturbation theory with r²SCAN.", "The strongest bonds set the cubic forces' share, which says little of a loosely held atom.", "The carriers' medians are weighted by the heat that each mode carries, and that of the free path needn't be the product of the other two. These medians follow whichever modes still carry the heat, so more scattering can raise them.", "Branches are counted from the lowest at each wavevector.", "The phonons' mesh has 585 wavevectors, and a listed mode's share of the heat is that of all its equivalent wavevectors together. The modes nearest Γ also stand for the longer waves that the mesh misses, so their shares, and those of the lowest frequencies, depend on the mesh. The four-phonon rates are sampled at random, so the lifetime and share of a mode that is scattered mostly that way can be far off.", "Tunnelling between branches is in the conductivity, and is left out of the shares of the heat and of the medians.", "Wavevectors q are in the reciprocal axes of the conventional cell.", "The remaining notes are on the crystal's structure and ground state.", "r²SCAN puts Cu's and Ag's filled d levels too high, so such a compound's gap is typically 0.6 to 1.1 eV too narrow, and can close."], "caution": "Some of these results are doubtful; see the notes after them.", "structure": {"cell": {"a": 13.126, "b": 3.876, "c": 6.192}, "sites": [["Lu", "4c", 0.1342, 0.25, -0.001], ["Cu", "4c", 0.4539, 0.25, 0.117], ["S", "4c", 0.2937, 0.25, 0.2626], ["S", "4c", 0.4599, 0.25, 0.7407]], "relaxed_in": "r²SCAN", "starting_structure": "a measured one from the Crystallography Open Database"}, "values": {"conductivity_W_per_m_K": 2.0, "conductivity_by_axis_W_per_m_K": {"a": 1.8, "b": 2.4, "c": 1.7}, "isotopically_pure_conductivity_W_per_m_K": 2.0, "conductivity_in_100_nm_grains_W_per_m_K": 1.4, "conductivity_by_axis_within_one_100_nm_grain_W_per_m_K": {"a": 1.1, "b": 1.8, "c": 1.2}, "frequency_below_which_heat_is_carried_in_100_nm_grains_cm-1": {"50%": 44, "90%": 124}, "percent_of_heat_by_the_lowest_three_branches_in_100_nm_grains": 60, "lattice_thermal_diffusivity_mm2_per_s": 1.0, "isochoric_heat_capacity_MJ_per_m3_K": 1.95, "heat_carriers": {"median_free_path_nm": 33, "median_speed_km_per_s": 2.1, "median_lifetime_ps": 14, "percent_of_heat_capacity_that_carries_half_the_heat": 0.51}, "frequency_below_which_heat_is_carried_cm-1": {"50%": 36, "90%": 102}, "percent_of_heat_by_frequency_cm-1": {"0 to 20": 14, "20 to 40": 43, "40 to 60": 23, "60 to 80": 8, "80 to 100": 1, "100 to 120": 3, "120 to 140": 3, "over 140": 5}, "percent_of_heat_by_branch": {"1": 20, "2": 27, "3": 24, "4": 6, "5": 7, "6": 1, "7 to 48": 16}, "modes_that_carry_the_most_heat": [{"branch": 3, "at": "q = (1/5, 0, 0)", "equivalent_wavevectors": 2, "frequency_cm-1": 22, "speed_km_per_s": 4.2, "lifetime_ps": 59, "percent_of_heat": 3.9}, {"branch": 2, "at": "q = (0, 1/13, 0)", "equivalent_wavevectors": 2, "frequency_cm-1": 15, "speed_km_per_s": 2.2, "lifetime_ps": 130, "percent_of_heat": 3.5}, {"branch": 3, "at": "q = (1/5, 0, 1/9)", "equivalent_wavevectors": 4, "frequency_cm-1": 37, "speed_km_per_s": 4.4, "lifetime_ps": 21, "percent_of_heat": 3.1}, {"branch": 1, "at": "q = (1/5, 0, 0)", "equivalent_wavevectors": 2, "frequency_cm-1": 11, "speed_km_per_s": 2.1, "lifetime_ps": 180, "percent_of_heat": 3.1}, {"branch": 3, "at": "q = (0, 0, 1/9)", "equivalent_wavevectors": 2, "frequency_cm-1": 28, "speed_km_per_s": 4.6, "lifetime_ps": 31, "percent_of_heat": 3.1}, {"branch": 3, "at": "q = (1/5, 1/13, 0)", "equivalent_wavevectors": 4, "frequency_cm-1": 36, "speed_km_per_s": 4.0, "lifetime_ps": 21, "percent_of_heat": 2.8}, {"branch": 3, "at": "q = (0, 1/13, 0)", "equivalent_wavevectors": 2, "frequency_cm-1": 30, "speed_km_per_s": 4.4, "lifetime_ps": 26, "percent_of_heat": 2.8}, {"branch": 2, "at": "q = (1/5, 1/13, 0)", "equivalent_wavevectors": 4, "frequency_cm-1": 20, "speed_km_per_s": 2.3, "lifetime_ps": 57, "percent_of_heat": 2.5}], "heat_capacity_weighted_anharmonic_linewidth_percent_of_frequency": 4.5, "that_linewidth_without_four_phonon_scattering_percent": 2.8, "cubic_forces_at_classical_thermal_displacements_percent_of_harmonic": 22, "four_phonon_percent_of_heat_carrying_phonons_scattering": 19, "tunnelling_percent_of_conductivity": 9}, "ground_state": {"method": "r²SCAN", "program": "dft", "energy_above_hull_meV_per_atom": 0, "magnetic_order": "none"}, "notes_on_the_results": {"notes": ["The conductivity would be 35% higher without four-phonon scattering, and 1% lower in the relaxation-time approximation.", "Our own correction for the longest sound waves, which phono3py's mesh samples poorly, gives 14% of the conductivity.", "The grains' walls are taken to scatter every phonon. The conductivity in grains includes 0.19 W/(m K) of tunnelling, which was calculated again with the walls' scattering added to the modes' widths. The values by axis within one grain include tunnelling.", "Tunnelling isn't calculated again for the mean values without four-phonon scattering and with one isotope of each element, but is held at 0.18 W/(m K).", "By the fitted force constants, the lowest optical mode at Γ is 38 cm⁻¹, moving the atoms mostly along b, with 51% of its kinetic energy on Lu, 33% on Cu and 15% on S; and the lowest mode of the waves that double the cell, at q = (1/2, 0, 0), is 26 cm⁻¹, moving the atoms mostly along b, with 57% of its kinetic energy on Lu, 25% on Cu and 19% on S. Under 40 cm⁻¹ the fit can be off by tens of cm⁻¹, and can hide a weak instability. A mode can be low because its atoms are heavy, so these shares needn't show which atom is held most loosely.", "At 300 K its phonons are strongly damped. Heat then also shifts their frequencies, which is left out, and can change the value by a third or more.", "A separate calculation of its harmonic spectrum, by frozen waves, found no imaginary mode at its own wavevectors."]}, "run_times": {"this_property": ["Drawing of randomly displaced supercells: 2 s on 4 vCPUs (Intel Xeon).", "r²SCAN single point, 90 runs: from 16 s (64 atoms, 5 k-points) to 2.4 min (80 atoms, 2×2×2 k-mesh) on 16 vCPUs, summing to 50 min.", "r²SCAN DFPT permittivity and Born charges with their ground state (16 atoms, 48 k-points, further k-points of its own for the field's response): 66 s on 16 vCPUs (Intel Xeon).", "phono3py and FourPhonon, phonon Boltzmann transport with three-phonon scattering and randomly sampled four-phonon processes, after a fit of force constants to given forces (16 atoms, 585 three-phonon q-points): 3.9 min on 16 vCPUs (AMD EPYC).", "Together these used 15 vCPU-hours."]}}